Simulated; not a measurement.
{"formula": "Cu3CrTe2S2", "space_group": "Cmm2", "property": "altermagnetism and spin splitting", "method": {"name": "r²SCAN", "program": "dft", "known_error": "Its classing of a given order agreed with a second analysis for all 137 antiferromagnets in our tests, so it is as sure as the calculated order and structure."}, "notes": ["The values leave out spin–orbit coupling.", "The remaining notes are on the crystal's structure and ground state.", "Without a U, r²SCAN can turn an insulating sulfide or selenide with moments into a metal, as r²SCAN did GaV₄S₈ in our tests, though most such metals had no gap in HSE06 either.", "r²SCAN can give a metal moments that are too large, or that the real one lacks, and can choose the wrong order."], "caution": "The crystal's structure or ground state is in some doubt; see the notes after the results.", "values": {"is_altermagnet": false, "largest_spin_moment_within_a_sphere_μB": 1.91}, "structure": {"cell": {"a": 7.803, "b": 8.114, "c": 5.682}, "sites": [["Cu", "2a", 0, 0, 0], ["Cu", "4c", 0.25, 0.25, 0.4558], ["Cr", "2a", 0, 0, 0.4787], ["Te", "4d", 0.2663, 0, 0.738], ["S", "4e", 0, 0.2206, 0.2518]], "relaxed_in": "r²SCAN", "starting_structure": "a calculated one, made by putting other elements into a structure from the Materials Project or the Crystallography Open Database and relaxing it with the learned potential PET-OMat"}, "ground_state": {"method": "r²SCAN", "program": "dft", "energy_above_hull_meV_per_atom": 116, "magnetic_order": "antiferromagnetic"}, "notes_on_the_results": {"notes": ["In the calculated order, spins are opposed in half of the Cr–Cr pairs at 5.63 Å and in none at 5.68 Å. The real crystal's pattern can be another.", "It isn't an altermagnet, since a translation takes one spin's atoms to the other's, which makes the two spins' bands the same at every k-point. None of the orders that were searched is one.", "The remaining notes are on the crystal's structure and ground state.", "In its magnetic order, a distortion strains the crystal by up to 0.8%, which is averaged out in the structure that is given."]}}